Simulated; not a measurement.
{"formula": "Fr4MnSb2Cl12", "space_group": "R-3m", "property": "electric field gradients and quadrupole couplings", "method": {"name": "r²SCAN+U+rVV10 (U = 1.7 eV on Mn)", "program": "dft", "known_error": "In our tests on 74 crystals, none a known magnet or with a U, 83 quadrupole couplings lay typically 10% from the measured ones, but small ones can be far off, and in four salts with nearly degenerate d orbitals Fe's Mössbauer splittings were mostly 1.6 to 3 times too large."}, "notes": ["The gradients are for atoms at rest. Vzz is the tensor's principal value of largest size. A coupling is the size of eQVzz/h, for the isotope's tabulated quadrupole moment Q (Stone, IAEA, INDC(NDS)-0833, 2021). A site's number counts its element's sites in the structure's order.", "Spin–orbit coupling is left out, which can move the gradients at and beside Sb. In our tests it moved some heavy elements' by next to nothing, and Bi's in Bi₂Se₃ by over half.", "We haven't compared a gradient at Fr1 and Fr2 with measurement, so the known error doesn't cover it.", "The gradients are those of the magnetic state, whose order, uneven filling of the orbitals or slight distortion can give a site a gradient or an asymmetry that the structure's symmetry forbids. Where it makes a site's atoms differ, the largest is given. An NQR line leaves out the hyperfine field of that order, which would split it.", "The remaining notes are on the crystal's structure and ground state.", "Nearly all the compounds of Fr from which the hull is built are copies of like elements' compounds, so a missing competing phase is likelier than usual.", "In our tests on five chlorides and bromides, the gap in r²SCAN with a U was up to 1.5 eV too narrow.", "r²SCAN+U+rVV10 can choose the wrong magnetic order, or give one to a crystal that really has none."], "structure": {"cell": {"a": 7.523, "c": 36.602}, "sites": [["Fr", "6c", 0, 0, 0.1236], ["Fr", "6c", 0, 0, 0.374], ["Mn", "3a", 0, 0, 0], ["Sb", "6c", 0, 0, 0.2467], ["Cl", "18h", 0.1587, 0.8413, 0.2086], ["Cl", "18h", 0.1575, 0.8425, 0.96]], "relaxed_in": "r²SCAN+U+rVV10 (U = 1.7 eV on Mn)", "starting_structure": "a guess, made by putting other elements into another crystal's structure, with its cell estimated from like compounds, by learned potentials and a fit to DFT's volumes"}, "values": {"sites": {"Fr1": {"Vzz_1e21_V_per_m2": -3.23, "asymmetry": 0.0}, "Fr2": {"Vzz_1e21_V_per_m2": 1.82, "asymmetry": 0.0}, "Mn": {"Vzz_1e21_V_per_m2": -0.23, "asymmetry": 0.02, "isotope": "55Mn", "quadrupole_coupling_size_MHz": 1.84, "highest_NQR_line_MHz": 0.552}, "Sb": {"Vzz_1e21_V_per_m2": -8.82, "asymmetry": 0.01, "isotope": "121Sb", "quadrupole_coupling_size_MHz": 116, "highest_NQR_line_MHz": 34.7}, "Cl1": {"Vzz_1e21_V_per_m2": 14.5, "asymmetry": 0.02, "Vzz_axis": "towards a neighbouring Sb", "isotope": "35Cl", "quadrupole_coupling_size_MHz": 28.6, "highest_NQR_line_MHz": 14.3}, "Cl2": {"Vzz_1e21_V_per_m2": 9.87, "asymmetry": 0.01, "Vzz_axis": "towards a neighbouring Mn", "isotope": "35Cl", "quadrupole_coupling_size_MHz": 19.5, "highest_NQR_line_MHz": 9.75}}}, "ground_state": {"method": "r²SCAN+U+rVV10", "program": "dft", "energy_above_hull_meV_per_atom": 0, "magnetic_order": "antiferromagnetic"}, "notes_on_the_results": {"notes": ["By Löwdin's projections, Cl1's p orbital along the axis of Vzz holds 1.63 electrons, and the two across it 1.93 each on average; Cl2's p orbital along the axis of Vzz holds 1.76 electrons, and the two across it 1.95 each on average. These counts move charge from anions to cations, so they compare only between sites with like neighbours, and to about 0.03 electron. In our tests such counts followed large changes of a gradient, but not always those of about 10%.", "The remaining notes are on the crystal's structure and ground state.", "The spins lie 7.5 Å or more apart and hardly couple, so they would be paramagnetic at all but the lowest temperatures."]}, "run_times": {"this_property": ["r²SCAN+U+rVV10 single point with electric field gradients (38 atoms, 64 k-points, spin-polarised): 2.7 min on 16 vCPUs (Intel Xeon).", "r²SCAN+U+rVV10 single point (38 atoms, 64 k-points, spin-polarised): 4.1 min on 16 vCPUs (Intel Xeon).", "Together these used 1.8 vCPU-hours."]}}